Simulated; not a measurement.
{"formula": "BaTa6O16", "space_group": "Amm2", "property": "relaxed structure and formation energy", "method": {"name": "r²SCAN", "program": "dft", "known_error": "On oxides and halides in our tests, it missed measured formation enthalpies by 0.07 eV per atom and volumes by 1% on average. Its competing phases and elements may have used one too. Put on one zero, their energies agreed within 0.13 meV per atom in nine of ten, but about one magnetic run in fifty ended in another state."}, "notes": ["A learned potential took the relaxation's first steps, and DFT finished it. No distortion of lower symmetry was looked for, except any that an order of spins or orbitals brings, so the crystal may be unstable against one.", "The values with spin–orbit coupling rest on a further run, with no atom moved. All the others leave it out.", "The hull is built from a list of measured and predicted phases of these elements, in the same method. Most of those were relaxed by a learned potential and then loosely by DFT, which in a few left the potential's cell as it was.", "In our tests the cohesive energies of 22 transition metals missed by 0.4 eV per atom on average, and a compound carries its elements' errors in proportion.", "A label such as Ta1 counts that element's sites, in the structure's order.", "The formation energy is relative to bcc Ba, bcc Ta and O₂ molecules.", "Our list of phases has no other structure of this formula, so none was compared.", "The relaxed crystal is itself among the listed phases, one from the Materials Project.", "The gap in r²SCAN is typically 20 to 30% too narrow, by our tests."], "values": {"formation_energy_eV_per_atom": -3.159, "energy_above_hull_meV_per_atom": 7, "cohesive_energy_eV_per_atom": 7.3, "band_gap_eV": 2.75, "gap_is_direct": false, "least_direct_gap_eV": 3.5, "density_g_per_cm3": 8.14, "volume_Å3_per_atom": 13.12, "magnetic_order": "none", "formation_energy_with_spin_orbit_eV_per_atom": -3.155, "band_gap_with_spin_orbit_eV": 2.73, "least_direct_gap_with_spin_orbit_eV": 3.48, "dimensions_of_bonding": 3, "is_polar": true, "nearest_neighbours_Å": {"Ta–O": 1.88, "Ba–O": 2.68}, "neighbours": {"Ba": "9 O at 2.68 to 2.89 Å [2 more O at 3.41 Å]", "Ta1 and Ta3": "6 O at 1.94 to 2.08 Å [TaO₆ octahedron, angles 75 to 99°]", "Ta2": "7 O at 1.94 to 2.13 Å [TaO₇ pentagonal bipyramid]", "Ta4": "6 O at 1.88 to 2.10 Å [TaO₆ octahedron, uneven bonds, angles 72 to 105°]", "O1 and O5": "2 Ta at 1.95 to 1.96 Å (163 to 172° apart) and 1 Ba at 2.81 to 2.89 Å", "O2, O6 and O9": "2 Ta at 1.88 to 1.94 Å (158 to 176° apart)", "O3": "3 Ta (2 at 2.01 and 1 at 2.05 Å)", "O4 and O8": "2 Ta at 1.94 to 2.02 Å (136 to 141° apart) and 2 Ba at 2.68 to 2.75 Å", "O7": "3 Ta (1 at 1.97, 1 at 2.06 and 1 at 2.12 Å)", "O10": "3 Ta (1 at 2.08, 1 at 2.10 and 1 at 2.13 Å)"}, "shortest_distances_of_other_pairs_Å": {"Ta–Ta": 3.22, "Ba–Ta": 3.52, "Ba–Ba": 3.88}, "lowest_mixture_of_other_formulas": [{"formula": "Ta2O5", "space_group": "C2/c", "share_of_atoms": 0.609, "formation_energy_eV_per_atom": -3.09, "structure_is_by_analogy": true}, {"formula": "BaTa2O6", "space_group": "Pbam", "share_of_atoms": 0.391, "formation_energy_eV_per_atom": -3.283, "structure_is_by_analogy": true}], "energy_above_that_mixture_meV_per_atom": 7}, "structure": {"cell": {"a": 3.882, "b": 10.283, "c": 15.124}, "sites": [["Ba", "2a", 0, 0, -0.0001], ["Ta", "2b", 0.5, 0, 0.1943], ["Ta", "2b", 0.5, 0, 0.4074], ["Ta", "4e", 0.5, 0.1852, 0.5848], ["Ta", "4e", 0.5, 0.1858, 0.8334], ["O", "2a", 0, 0, 0.1856], ["O", "2a", 0, 0, 0.4032], ["O", "2b", 0.5, 0, 0.5427], ["O", "2b", 0.5, 0, 0.8777], ["O", "4d", 0, 0.1763, 0.8515], ["O", "4d", 0, 0.1908, 0.5812], ["O", "4e", 0.5, 0.1225, 0.2944], ["O", "4e", 0.5, 0.1269, 0.0951], ["O", "4e", 0.5, 0.1504, 0.7112], ["O", "4e", 0.5, 0.1983, 0.4473]], "relaxed_in": "r²SCAN", "before_relaxation": {"source": "a calculated one from the Materials Project", "space_group": "Amm2", "cell": {"a": 3.888, "b": 10.293, "c": 15.162}, "sites": [["Ba", "2a", 0, 0, 0], ["Ta", "2b", 0.5, 0, 0.1946], ["Ta", "2b", 0.5, 0, 0.4076], ["Ta", "4e", 0.5, 0.185, 0.585], ["Ta", "4e", 0.5, 0.1859, 0.8333], ["O", "2a", 0, 0, 0.186], ["O", "2a", 0, 0, 0.4027], ["O", "2b", 0.5, 0, 0.5426], ["O", "2b", 0.5, 0, 0.877], ["O", "4d", 0, 0.1769, 0.8512], ["O", "4d", 0, 0.1907, 0.5808], ["O", "4e", 0.5, 0.1226, 0.2946], ["O", "4e", 0.5, 0.1271, 0.0956], ["O", "4e", 0.5, 0.1503, 0.7111], ["O", "4e", 0.5, 0.1986, 0.4474]]}}, "notes_on_the_results": {"notes": ["Through its 9 O, Ba shares faces with 2 Ba and 2 Ta, edges with 4 Ta, and corners with 4 Ta. Through its 6 to 7 O, each Ta shares faces with 0 to 2 Ba, edges with 0 to 2 Ba and 1 to 5 Ta, and corners with 0 to 2 Ba and 2 to 6 Ta.", "No moments survive from a start with parallel spins.", "The band gap is indirect, from the zone-boundary point k = (0.5, 0, 1) to the zone-boundary point k = (0, 0.5, 0.5). The least direct gap lies at the zone-boundary point k = (0, 0.5, 0.5). Here k is in the reciprocal axes of the conventional cell."]}, "run_times": {"relaxation_and_ground_state": ["The learned potential PET-MAD, first guess at the structure, which DFT may not use (23 atoms): 17 s on 4 vCPUs (AMD EPYC).", "r²SCAN single point, 3 runs (23 atoms): from 11 s (24 k-points) to 36 s (128 k-points) on 4 vCPUs (AMD EPYC), summing to 79 s.", "r²SCAN relaxation (23 atoms, 40 k-points, 6 steps): 12 s on 16 vCPUs (AMD EPYC).", "r²SCAN single point with band energies, 2 runs (23 atoms, 40 k-points): 13 s (bands at 38 k-points) and 15 s (bands at 57 k-points) on 16 vCPUs (AMD EPYC).", "r²SCAN single point with band energies (23 atoms, 40 k-points, bands at 10 k-points): 21 s on 4 vCPUs (AMD EPYC).", "r²SCAN+SOC single point with band energies (23 atoms, 24 k-points, bands at 9 k-points): 23 s on 16 vCPUs (AMD EPYC).", "Together these used 25 vCPU-minutes."]}}